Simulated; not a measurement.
{"formula": "FeTiTe", "space_group": "F-43m", "property": "lattice thermal conductivity", "of": {"temperature_K": 600}, "method": {"name": "the phonons' Boltzmann equation with three-phonon, four-phonon and isotope scattering, and wave-like tunnelling between branches, on forces from r²SCAN", "program": "The DFT code, phono3py 4.13 and FourPhonon 1.3, with our own scripts for the force constants", "known_error": "In our test of r²SCAN near 300 K on 44 crystals that are bonded in three dimensions, it lay typically 13% above single crystals' measured values and 50% above polycrystals', and one in ten was off by a factor of 2."}, "notes": ["The conductivity is a mean over directions, for the perfect lattice as it is at 0 K, whether or not that survives to this temperature.", "The force constants were fitted to the forces in 78 randomly displaced supercells, with Born charges found by perturbation theory with r²SCAN.", "The strongest bonds set the cubic forces' share, which says little of a loosely held atom.", "The carriers' medians are weighted by the heat that each mode carries, and that of the free path needn't be the product of the other two. These medians follow whichever modes still carry the heat, so more scattering can raise them.", "Branches are counted from the lowest at each wavevector.", "The phonons' mesh has 4,913 wavevectors, and a listed mode's share of the heat is that of all its equivalent wavevectors together. The modes nearest Γ also stand for the longer waves that the mesh misses, so their shares, and those of the lowest frequencies, depend on the mesh.", "Tunnelling between branches is in the conductivity, and is left out of the shares of the heat and of the medians.", "The grains' walls are taken to scatter every phonon.", "The crystal is taken as perfectly ordered, and any mixing of its elements on one kind of site, as in a solid solution, would usually lower the conductivity, and greatly if their masses differ widely.", "Wavevectors q are in the reciprocal axes of the conventional cell.", "The values leave out spin–orbit coupling.", "The remaining notes are on the crystal's structure and ground state.", "The gap in r²SCAN is typically 20 to 30% too narrow, by our tests.", "r²SCAN puts the magnetic metals Cr, Fe and Co too low in energy beside many of their compounds, so this crystal's energy above the hull may be too high."], "values": {"conductivity_W_per_m_K": 12, "isotopically_pure_conductivity_W_per_m_K": 12, "conductivity_in_100_nm_grains_W_per_m_K": 8.4, "frequency_below_which_heat_is_carried_in_100_nm_grains_cm-1": {"50%": 111, "90%": 254}, "percent_of_heat_by_the_lowest_three_branches_in_100_nm_grains": 82, "lattice_thermal_diffusivity_mm2_per_s": 4.9, "isochoric_heat_capacity_MJ_per_m3_K": 2.43, "heat_carriers": {"median_free_path_nm": 29, "median_speed_km_per_s": 3.0, "median_lifetime_ps": 7.3, "percent_of_heat_capacity_that_carries_half_the_heat": 3.0}, "frequency_below_which_heat_is_carried_cm-1": {"50%": 93, "90%": 231}, "percent_of_heat_by_frequency_cm-1": {"0 to 50": 19, "50 to 100": 35, "100 to 150": 26, "150 to 200": 7, "200 to 250": 5, "250 to 300": 5, "over 300": 3}, "percent_of_heat_by_branch": {"1": 25, "2": 28, "3": 33, "4": 2, "5": 2, "6": 2, "7 to 9": 7}, "modes_that_carry_the_most_heat": [{"branch": 3, "at": "q = (1/17, 1/17, 1/17)", "equivalent_wavevectors": 8, "frequency_cm-1": 33, "speed_km_per_s": 5.7, "lifetime_ps": 61, "percent_of_heat": 4.2}, {"branch": 3, "at": "q = (3/17, 1/17, 1/17)", "equivalent_wavevectors": 24, "frequency_cm-1": 66, "speed_km_per_s": 5.8, "lifetime_ps": 16, "percent_of_heat": 2.3}, {"branch": 3, "at": "q = (2/17, 2/17, 0)", "equivalent_wavevectors": 12, "frequency_cm-1": 54, "speed_km_per_s": 5.6, "lifetime_ps": 26, "percent_of_heat": 2.0}, {"branch": 3, "at": "q = (2/17, 0, 0)", "equivalent_wavevectors": 6, "frequency_cm-1": 42, "speed_km_per_s": 6.1, "lifetime_ps": 34, "percent_of_heat": 1.9}, {"branch": 1, "at": "q = (2/17, 0, 0)", "equivalent_wavevectors": 6, "frequency_cm-1": 20, "speed_km_per_s": 3.0, "lifetime_ps": 120, "percent_of_heat": 1.5}, {"branch": 2, "at": "q = (2/17, 0, 0)", "equivalent_wavevectors": 6, "frequency_cm-1": 20, "speed_km_per_s": 3.0, "lifetime_ps": 120, "percent_of_heat": 1.5}, {"branch": 1, "at": "q = (3/17, 1/17, 1/17)", "equivalent_wavevectors": 24, "frequency_cm-1": 35, "speed_km_per_s": 3.1, "lifetime_ps": 34, "percent_of_heat": 1.5}, {"branch": 2, "at": "q = (3/17, 1/17, 1/17)", "equivalent_wavevectors": 24, "frequency_cm-1": 37, "speed_km_per_s": 3.5, "lifetime_ps": 25, "percent_of_heat": 1.4}], "heat_capacity_weighted_anharmonic_linewidth_percent_of_frequency": 0.91, "cubic_forces_at_classical_thermal_displacements_percent_of_harmonic": 18, "four_phonon_percent_of_heat_carrying_phonons_scattering": 6, "tunnelling_percent_of_conductivity": 1}, "structure": {"cell": {"a": 5.844}, "sites": [["Fe", "4a", 0, 0, 0], ["Ti", "4c", 0.25, 0.25, 0.25], ["Te", "4d", 0.75, 0.75, 0.75]], "relaxed_in": "r²SCAN", "starting_structure": "a calculated one from the Materials Project"}, "ground_state": {"method": "r²SCAN", "program": "dft", "energy_above_hull_meV_per_atom": 150, "magnetic_order": "none"}, "notes_on_the_results": {"notes": ["The conductivity would be 7% higher without four-phonon scattering, and 2% lower in the relaxation-time approximation.", "Our own correction for the longest sound waves, which phono3py's mesh samples poorly, gives 6% of the conductivity.", "By the fitted force constants, the lowest optical mode at Γ is 235 cm⁻¹, with 50% of its kinetic energy on Ti and 41% on Te; and the lowest mode of the waves that double the cell, at X, is 113 cm⁻¹, moving the atoms mostly across the wavevector, with 68% of its kinetic energy on Te, 19% on Ti and 13% on Fe. A mode can be low because its atoms are heavy, so these shares needn't show which atom is held most loosely.", "A separate calculation of its harmonic spectrum, by frozen waves, found no imaginary mode at its own wavevectors."]}, "run_times": {"this_property": ["Drawing of randomly displaced supercells: 1 s on 4 vCPUs (Intel Xeon).", "r²SCAN single point, 82 runs: from 11 s (18 atoms, 3×3×3 k-mesh) to 95 s (30 atoms, 48 k-points) on 4 vCPUs, summing to 40 min.", "r²SCAN DFPT permittivity and Born charges with their ground state (3 atoms, 7×7×7 k-mesh, further k-points of its own for the field's response): 4 s on 4 vCPUs (Intel Xeon 6975P-C).", "phono3py and FourPhonon, phonon Boltzmann transport with three-phonon scattering and randomly sampled four-phonon processes, after a fit of force constants to given forces (3 atoms, 4,913 three-phonon q-points): 82 s on 16 vCPUs (Intel Xeon).", "Together these used 3.1 vCPU-hours."]}}